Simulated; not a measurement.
{"title": "Pd dissolved in MoP", "series": ["Guests in MoP, between the sites", "Guests in MoP, on the Mo site", "Guests in MoP, on the P site", "Pd in conducting borides, oxides and phosphides, between the sites", "Pd in conducting borides, oxides and phosphides, on a metal's site", "Pd in conducting borides, oxides and phosphides, on a non-metal's site"], "method": "Plane-wave PAW DFT in our DFT code, in a neutral periodic cell of the ideal crystal, of fixed size, at 0 K, with no zero-point energy or spin–orbit coupling. The learned potential PET-OMat-S 1.0 proposed starting structures, and gives none of the values. r²SCAN relaxed them with quicker settings: a 2×2×2 k-mesh, a smearing of 0.2 eV, coarser grids, larger cores for a host's late metals, and plane waves that fade out around 390 eV. r²SCAN's energies are single points at those structures, on a 5×5×5 mesh (interpolated from a coarser one) with that cutoff at 450 eV and a search for lower electronic and magnetic states, and are extrapolated from a smearing of 0.1 eV to none. PBEsol, RPBE and optB86b-vdW gave single points on the coarse mesh, with spin only where r²SCAN has moments and with those structures stretched to each one's own lattice, and take r²SCAN's correction for the mesh.", "definitions": "A solution energy is that of putting one guest atom in the crystal, and is positive where that costs energy. The guest comes from face-centred cubic Pd. A removed host atom goes to a reservoir at either of two limits. Each is where the host meets that pure element (body-centred cubic Mo; black P) or, if that comes first, where the other element's vacancies cost nothing. Each method has its own limits, which are named as in r²SCAN. These are outer bounds, which ignore antisites, the host's other compounds and any that the guest would form. A relaxation volume is by how much the defect would swell the crystal at a fixed shape (which the bulk modulus also assumes), from the cell's pressure. The strain energy is roughly what that swelling would take off the solution energy, and hasn't been taken off. A route's highest saddle includes the making of any vacancy, and so is its activation energy in equilibrium, along its easiest direction. Routes and sites that aren't listed aren't compared, and may be lower.", "known_errors": "These solution energies haven't been checked against measurements. Interstitials' barriers in compounds haven't been checked against measurements. In compounds, activation energies were on average 51% off the measured ones, and 9 of 10 were too high. That misses our mark for the values. In tests, a final mesh 1.6 times as dense moved 9 solution energies by 0.03 eV on average (0.9% of their size, and 0.06 eV at most). Cells of twice the size moved 15 solution energies by 0.05 eV on average (1.4% of their size, and 0.19 eV at most). VASP in our DFT code's place moved 9 solution energies by 0.01 eV on average (0.3% of their size, and 0.03 eV at most).", "doubts": ["Some of these results are doubtful; see the notes after them."], "host": {"name": "MoP", "structure": "WC type", "space_group": "P-6m2 (187)", "r²SCAN lattice constants, Å": [3.236, 3.236, 3.181], "r²SCAN bulk modulus, GPa": 233, "supercell": "128 sites, at least 12.73 Å from their images", "formation energy, eV per atom": {"r²SCAN": -0.71, "PBEsol": -0.76, "RPBE": -0.63, "optB86b-vdW": -0.69}, "r²SCAN mean Bader charges, e": {"Mo": 0.81, "P": -0.81}, "r²SCAN chemical potentials, in eV from the pure elements'": {"Mo-rich": {"Mo": 0.0, "P": -1.41}, "P-rich": {"Mo": -1.41, "P": 0.0}}}, "sites": {"on the Mo site": {"solution energy, eV": {"against pure Mo": {"r²SCAN": 1.77, "PBEsol": 1.73, "RPBE": 1.65, "optB86b-vdW": 1.69}, "Mo-rich": {"r²SCAN": 1.77, "PBEsol": 1.73, "RPBE": 1.65, "optB86b-vdW": 1.69}, "P-rich": {"r²SCAN": 0.35, "PBEsol": 0.21, "RPBE": 0.39, "optB86b-vdW": 0.32}}, "agreement": "r²SCAN, PBEsol, RPBE and optB86b-vdW put its value against pure Mo from 1.65 to 1.77 eV, a spread of 7% of r²SCAN's value.", "in r²SCAN": {"guest's nearest atoms' distances, Å": {"P": [2.49, 2.49, 2.49, 2.5, 2.5, 2.5], "Mo": [3.18, 3.21]}, "guest's Bader charge, e": -0.02, "guest's Bader volume, Å³": 14.9, "guest's moment, μB": 0.0, "relaxation volume, Å³": 2.6, "those distances in the perfect crystal, Å": {"P": [2.45, 2.45, 2.45, 2.45, 2.45, 2.45], "Mo": [3.18, 3.18]}, "guest's distance from the site, Å": 0.01, "largest move of a host atom, Å": 0.05, "strain energy of the fixed cell, eV": 0.0, "atoms around the guest (x y z from it, Å)": "P 0.00 1.88 1.63; P 1.63 -0.94 1.63; P -1.63 -0.94 1.63; P 0.00 1.88 -1.65; P 1.63 -0.94 -1.65; P -1.63 -0.94 -1.65; Mo 0.00 0.00 3.18; Mo 0.00 0.00 -3.21; Mo -1.62 2.82 -0.01; Mo -3.25 -0.01 -0.01; Mo 1.62 2.82 -0.01; Mo -1.63 -2.82 -0.01; Mo 3.25 -0.01 -0.01; Mo 1.63 -2.82 -0.01"}}, "on the P site": {"solution energy, eV": {"against pure P": {"r²SCAN": 3.28, "PBEsol": 3.25, "RPBE": 2.97, "optB86b-vdW": 3.09}, "Mo-rich": {"r²SCAN": 1.86, "PBEsol": 1.72, "RPBE": 1.72, "optB86b-vdW": 1.71}, "P-rich": {"r²SCAN": 3.28, "PBEsol": 3.25, "RPBE": 2.97, "optB86b-vdW": 3.09}}, "agreement": "r²SCAN, PBEsol, RPBE and optB86b-vdW put its value against pure P from 2.97 to 3.28 eV, a spread of 9% of r²SCAN's value.", "in r²SCAN": {"guest's nearest atoms' distances, Å": {"Mo": [2.57, 2.57, 2.57, 2.57, 2.57, 2.57], "P": [3.08, 3.08, 3.23, 3.23, 3.23, 3.23, 3.23, 3.23]}, "guest's Bader charge, e": -0.62, "guest's Bader volume, Å³": 16.4, "guest's moment, μB": 0.0, "relaxation volume, Å³": 5.4, "those distances in the perfect crystal, Å": {"Mo": [2.45, 2.45, 2.45, 2.45, 2.45, 2.45], "P": [3.18, 3.18]}, "guest's distance from the site, Å": 0.0, "largest move of a host atom, Å": 0.12, "strain energy of the fixed cell, eV": 0.01, "atoms around the guest (x y z from it, Å)": "Mo -1.71 0.99 -1.65; Mo -1.71 0.99 1.65; Mo 0.01 -1.98 1.65; Mo 1.72 0.99 -1.65; Mo 0.01 -1.98 -1.65; Mo 1.72 0.99 1.65; P 0.00 0.00 3.08; P 0.00 0.00 -3.08; P -3.23 0.00 0.00; P -1.61 -2.80 0.00; P -1.62 2.79 0.00; P 1.62 2.79 0.00; P 1.61 -2.80 0.00; P 3.23 0.00 0.00"}}, "added, as an interstitial": {"solution energy, eV": {"r²SCAN": 5.12, "PBEsol": 5.04, "RPBE": 4.93, "optB86b-vdW": 5.0}, "agreement": "r²SCAN, PBEsol, RPBE and optB86b-vdW put it from 4.93 to 5.12 eV, a spread of 4% of r²SCAN's value.", "in r²SCAN": {"form": "The guest lies off the sites, 1.87 Å from the nearest.", "guest's nearest atoms' distances, Å": {"P": [2.14, 2.14, 2.14], "Mo": [2.61, 2.61, 2.61, 2.61, 2.61, 2.61]}, "guest's Bader charge, e": -0.83, "guest's Bader volume, Å³": 13.7, "guest's moment, μB": 0.0, "relaxation volume, Å³": 20.9, "atoms around the guest (x y z from it, Å)": "P 1.85 1.07 0.00; P 0.00 -2.14 0.00; P -1.85 1.07 0.00; Mo 1.76 -1.01 -1.64; Mo 1.76 -1.01 1.64; Mo -1.76 -1.01 -1.64; Mo -1.76 -1.01 1.64; Mo 0.00 2.03 -1.64; Mo 0.00 2.03 1.64", "strain energy of the fixed cell, eV": 0.17}}}, "compared": {"Mo-rich": {"lowest of these sites": {"r²SCAN": "Mo site", "PBEsol": "P site", "RPBE": "Mo site", "optB86b-vdW": "Mo site"}, "each route's highest saddle over the guest on its lowest site, eV": {"as an interstitial": {"r²SCAN": 5.26, "PBEsol": 5.13, "RPBE": 5.05, "optB86b-vdW": 5.15}, "by Mo vacancies": {"r²SCAN": 5.96, "PBEsol": 6.29, "RPBE": 5.6, "optB86b-vdW": 5.94}, "by P vacancies": {"r²SCAN": 3.57, "PBEsol": 3.37, "RPBE": 3.18, "optB86b-vdW": 3.46}}, "lowest of these routes": {"r²SCAN": "by P vacancies", "PBEsol": "by P vacancies", "RPBE": "by P vacancies", "optB86b-vdW": "by P vacancies"}}, "P-rich": {"lowest of these sites": {"r²SCAN": "Mo site", "PBEsol": "Mo site", "RPBE": "Mo site", "optB86b-vdW": "Mo site"}, "each route's highest saddle over the guest on its lowest site, eV": {"as an interstitial": {"r²SCAN": 6.68, "PBEsol": 6.64, "RPBE": 6.31, "optB86b-vdW": 6.52}, "by Mo vacancies": {"r²SCAN": 4.55, "PBEsol": 4.75, "RPBE": 4.35, "optB86b-vdW": 4.57}, "by P vacancies": {"r²SCAN": 7.81, "PBEsol": 7.94, "RPBE": 6.94, "optB86b-vdW": 7.57}}, "lowest of these routes": {"r²SCAN": "by Mo vacancies", "PBEsol": "by Mo vacancies", "RPBE": "by Mo vacancies", "optB86b-vdW": "by Mo vacancies"}}}, "notes_on_the_results": {"doubts": ["The route by Mo vacancies has doubts, which its own record lists."]}, "run_times": ["r²SCAN relaxation of the perfect supercell, in our DFT code (128 atoms): 72 s on 16 vCPUs (AMD EPYC).", "r²SCAN single points at the full cutoff, on the fine mesh with a search for lower electronic states, and on the coarse mesh, in our DFT code (128 atoms): 1,116 s on 16 vCPUs (Intel Xeon).", "single points in PBEsol, RPBE, optB86b-vdW, in our DFT code (128 atoms): 131 s on 8 vCPUs (AMD EPYC).", "relaxations of a reference crystal or molecule in each functional, in our DFT code, 8 runs (1 to 8 atoms): 5 to 62 s each on 8 vCPUs (AMD EPYC, Intel Xeon).", "a search for single sites' forms with the learned potential PET-OMat-S 1.0, which only proposes structures, 2 runs (128 atoms): 41 to 59 s each on 4 vCPUs (Intel Xeon).", "r²SCAN relaxations of one site, in our DFT code, 2 runs (128 atoms): 115 to 144 s each on 8 vCPUs (AMD EPYC 9755).", "r²SCAN single points at the full cutoff, on the fine mesh with a search for lower electronic states, and on the coarse mesh, in our DFT code, 5 runs (128 to 129 atoms): 34 to 38 s each on one H100.", "single points in PBEsol, RPBE, optB86b-vdW, in our DFT code, 3 runs (128 to 129 atoms): 10 to 20 s each on one H100.", "a search for forms and paths with the learned potential PET-OMat-S 1.0, which only proposes structures (129 atoms): 1,188 s on 8 vCPUs (AMD EPYC).", "a stretch of the search for the lowest path, which is many r²SCAN relaxations and elastic bands, in our DFT code (129 atoms): 93 s on one H100."]}